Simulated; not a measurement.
{"formula": "BaPd2BiAs", "space_group": "P2_1/m", "property": "band gap", "method": {"name": "HSE06, without phonons or spin–orbit coupling", "program": "dft", "known_error": "In our tests HSE06 closed several narrow gaps, of up to 0.3 eV, and an optical one of 0.75 eV. A zero can also be false where the real crystal has a lower symmetry."}, "structure": {"cell": {"a": 4.813, "b": 4.734, "c": 10.513, "beta": 91.63}, "sites": [["Ba", "2e", 0.2397, 0.25, 0.2667], ["Pd", "2e", 0.2522, 0.25, 0.593], ["Pd", "2e", 0.7994, 0.25, 0.0004], ["Bi", "2e", 0.2836, 0.25, 0.8696], ["As", "2e", 0.7483, 0.25, 0.5019]], "relaxed_in": "r²SCAN", "starting_structure": "a calculated one, made by putting other elements into a structure from the Materials Project or the Crystallography Open Database and relaxing it with the learned potential PET-OMat"}, "values": {"band_gap_eV": 0.0, "band_gap_with_spin_orbit_eV": null}, "ground_state": {"method": "r²SCAN", "program": "dft", "energy_above_hull_meV_per_atom": 8, "band_gap_eV": 0.0, "band_gap_with_spin_orbit_eV": 0.0, "magnetic_order": "none"}, "notes_on_the_results": {"notes": ["HSE06 with spin–orbit coupling wasn't run, since so plain a metal would have no gap with it either."]}, "run_times": {"this_property": ["HSE06 single point with band energies (10 atoms, 64 k-points, bands at 9 k-points): 3.5 min on 16 vCPUs (Intel Xeon)."]}}